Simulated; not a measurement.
{"material": "amorphous SiO₂/largely crystalline HfO₂ with an oxide layer of 75% Sc and 25% P", "family": "dipole layers between amorphous silica and largely crystalline hafnia", "design": {"dopant": "P", "codopant": "Sc", "share": 75}, "added_cations_1e14_per_cm2": {"P": 1.81, "Sc": 5.44}, "method": "Learned potentials made this structure. NEP89 quenched the two films, and PET-MAD relaxed them, and then, with every mass set to 25 u, melted the middle of the stack at 5000 K, held it at 3200 K for 4.5 ps, cooled it to 1400 K in 9 ps and then to 100 K, and relaxed it. r²SCAN at 500 eV (PAW, Γ point, dipole correction) then relaxed it for up to 12 steps, towards 0.12 eV/Å. Atoms tagged 0 stayed where the potentials put them, and those tagged 2 moved as one body. The undoped stacks' and crystalline oxides' values were calculated beforehand in the DFT code, with the same PAW files. A threshold shift is the vacuum step of a blank, which is the same stack with a layer of HfO₂, less this stack's. In trials with P alone, no chain of bonds joined the silica to the hafnia in 3 of 16 cells. The shift of such a cell is that of two separate faces with the oxide between them, and not of a bonded gate stack.", "check_against_measurements": "This method missed its check: for six elements, differences between mean shifts were 0.32 V off, where 0.25 was allowed and predicting no change gives 0.44. That supports a large change's direction, and not its size. The other quantities are unchecked. No measured shift was compared for P. Measured with Sc alone, in other stacks: −0.05 V for a whole film of its oxide, with fixed charge taken out (Adachi et al., ECS Transactions 11(4), 157, 2007).", "limits": "There is no silicon channel, gate metal or fixed charge, and the layer was put at the interface by hand. The potentials have no explicit long-range electrostatics. PET-MAD's energies favour large dipoles more than r²SCAN's do, so it probably exaggerates differences between layers. The slab's free faces can set its gap. The melt's height is fixed by an assumed volume for each oxide, which the added thickness mostly repeats.", "note": "This is one small glass. Its step scatters from glass to glass by 0.6 to 1.2 V, depending on the layer, so only the mean of many is a prediction. A state's shares are as the DFT code divides it among the atoms, and another division would give other shares.", "zero_of_the_shifts": "The blank only adds HfO₂ to HfO₂, which should shift nothing, yet its vacuum step lies 0.26 ± 0.05 V from that of the stack with no layer, for an unknown cause. So the zero of these shifts is unsure by about that much, and those from the blank were mostly more negative than the measured ones. This layer's mean shift is negative from the blank and positive from the stack with no layer, so the calculation doesn't show which way it moves a threshold.", "threshold_shift_of_all_cells_V": {"mean": -0.219, "standard_error": 0.077, "cells": 128, "mean_from_the_stack_with_no_layer": 0.046}, "r2SCAN": {"vacuum_step_hafnia_less_silica_eV": -1.556, "slab_gap_eV": 4.026, "highest_filled_state_shares": {"O": 0.95, "Si": 0.0, "Hf": 0.05, "Sc": 0.0, "P": 0.0}, "lowest_empty_state_shares": {"O": 0.42, "Si": 0.0, "Hf": 0.48, "Sc": 0.1, "P": 0.0}, "threshold_shift_V": -0.014, "largest_force_left_eV_per_angstrom": 0.323, "dopants": {"P": {"effective_coordination_number": 3.93, "oxygen_bond_angstrom": 1.537, "share_of_its_oxygens_on_Si": 0.12, "share_of_its_oxygens_on_Hf": 0.38}, "Sc": {"effective_coordination_number": 4.67, "oxygen_bond_angstrom": 2.085, "share_of_its_oxygens_on_Si": 0.35, "share_of_its_oxygens_on_Hf": 0.48}}, "Si_O_Si_bridges": 44, "oxygens_on_one_Si": 8, "O_O_bonds": 0}, "structure_from_the_learned_potentials": {"cell_angstrom": [10.5, 10.5, 29.0], "elements": "O Si Si O O Si Si O O Si O O O O O O Si Si O O O O O Si O O O O O Si O O Si Si Si O O O O O Si O Si O O Si O Si O O O O O O Si Si Si O Si O Si O O O O O Si Si Si O O O O O O O Hf O O Hf Hf O Hf O Hf O O Hf O O O Hf O O Hf O Hf O O Hf O O O O Hf O O O Hf Hf O O O Hf O Hf O Hf O O O Hf O Hf O Hf O O O Hf O O Hf O O Hf O Hf O O O Hf O O Sc O Sc O O O O Sc O O Sc O P P O O O O Sc Sc O O", "tags": "0111011010010010000011001111000001011000110100110100011000110100110110001221211212112121121222211112112222122112222121112112211212111221221121221111111111111111111111", "positions_angstrom": [[3.617, 1.126, 7.31], [10.363, 2.879, 10.818], [7.955, 1.374, 11.727], [7.988, 0.879, 10.173], [2.63, 7.328, 5.484], [6.841, 5.88, 11.807], [2.675, 2.128, 11.337], [6.095, 4.151, 5.721], [6.846, 6.765, 13.168], [1.507, 3.139, 6.107], [9.418, 0.23, 5.938], [1.941, 8.247, 9.923], [2.141, 4.634, 5.868], [0.182, 6.115, 5.93], [6.042, 2.982, 10.1], [10.441, 2.784, 5.774], [6.279, 2.517, 5.911], [1.749, 6.162, 6.26], [7.219, 9.412, 6.789], [8.988, 1.961, 7.861], [2.381, 0.76, 12.133], [9.139, 2.517, 11.86], [2.459, 2.173, 5.21], [8.832, 9.543, 6.89], [6.195, 4.456, 12.268], [4.526, 8.496, 11.103], [0.109, 6.731, 10.914], [2.315, 7.143, 12.394], [9.32, 8.074, 6.494], [2.61, 7.685, 8.579], [4.846, 8.746, 6.251], [6.202, 2.205, 7.51], [6.778, 5.261, 6.711], [7.179, 10.286, 14.029], [9.443, 6.507, 6.866], [10.462, 1.535, 9.883], [6.5, 1.89, 12.249], [1.699, 2.822, 7.702], [9.465, 6.393, 8.497], [7.808, 2.2, 5.459], [1.266, 7.782, 11.315], [5.84, 6.375, 10.647], [3.26, 8.761, 6.027], [10.059, 4.255, 10.016], [5.09, 1.649, 5.194], [9.194, 1.832, 6.236], [2.894, 1.667, 9.809], [1.346, 10.331, 12.945], [9.324, 9.931, 8.389], [8.254, 5.802, 11.003], [3.969, 6.852, 8.893], [2.619, 8.9, 7.505], [6.53, 4.688, 8.211], [8.1, 0.104, 12.711], [5.617, 3.096, 11.649], [3.077, 2.262, 8.338], [6.088, 8.315, 7.157], [6.265, 6.781, 6.666], [9.572, 5.815, 10.05], [1.338, 3.049, 11.499], [3.602, 1.123, 5.68], [4.015, 2.89, 11.873], [8.343, 5.433, 6.367], [1.749, 6.509, 7.867], [5.913, 9.266, 13.762], [0.47, 7.491, 14.714], [5.746, 3.326, 8.588], [9.189, 0.907, 9.075], [5.079, 7.567, 9.901], [5.972, 8.356, 8.79], [3.092, 10.142, 5.177], [4.138, 3.494, 8.438], [2.091, 2.973, 17.114], [0.335, 7.859, 21.8], [0.383, 9.611, 23.754], [7.299, 9.615, 20.198], [1.749, 9.609, 22.279], [5.945, 8.791, 16.421], [4.691, 10.041, 19.432], [6.998, 2.602, 22.298], [8.77, 7.87, 19.95], [5.587, 0.857, 21.809], [6.637, 5.82, 18.232], [5.951, 6.34, 16.343], [9.59, 4.353, 23.39], [2.015, 9.502, 20.113], [8.442, 9.606, 23.82], [9.233, 4.622, 19.799], [7.636, 7.796, 18.302], [8.109, 4.352, 22.011], [8.145, 4.504, 18.165], [6.998, 6.103, 22.298], [3.185, 9.607, 23.814], [8.444, 6.106, 23.82], [1.749, 2.608, 22.277], [8.22, 9.303, 14.873], [3.467, 8.149, 19.865], [1.57, 4.317, 14.481], [5.998, 3.477, 16.221], [7.001, 9.604, 22.293], [9.745, 9.554, 19.655], [5.026, 7.582, 18.612], [5.628, 2.602, 23.77], [5.582, 4.352, 21.811], [1.748, 6.109, 22.279], [2.864, 7.859, 21.995], [5.13, 4.66, 18.66], [8.113, 7.854, 22.006], [9.588, 7.855, 23.389], [4.168, 7.529, 16.639], [3.806, 7.163, 14.646], [5.584, 7.848, 21.811], [8.443, 2.602, 23.823], [9.59, 0.856, 23.388], [5.629, 6.101, 23.77], [4.708, 1.503, 19.904], [0.333, 4.358, 21.798], [4.336, 3.676, 17.176], [4.648, 1.931, 18.036], [10.132, 6.528, 19.443], [0.385, 2.608, 23.755], [1.148, 2.454, 18.799], [7.565, 6.048, 20.213], [4.331, 4.356, 23.392], [5.628, 9.605, 23.761], [1.619, 5.984, 18.32], [2.426, 7.991, 18.02], [2.866, 0.857, 21.993], [6.783, 2.107, 20.127], [4.331, 7.855, 23.392], [2.458, 6.377, 20.104], [0.724, 9.165, 12.026], [8.599, 0.861, 19.652], [2.862, 4.361, 21.996], [0.384, 6.106, 23.756], [6.336, 9.376, 18.29], [0.337, 0.862, 21.798], [4.333, 0.855, 23.39], [2.685, 2.326, 20.027], [0.618, 4.354, 18.924], [8.115, 0.855, 22.003], [6.962, 7.602, 15.007], [3.186, 2.608, 23.806], [3.186, 6.109, 23.811], [9.814, 0.064, 15.578], [3.666, 9.584, 16.165], [1.152, 2.641, 15.311], [0.319, 6.219, 16.789], [0.086, 0.86, 18.286], [0.339, 0.631, 13.894], [6.974, 1.056, 14.979], [1.987, 6.187, 14.211], [3.186, 5.653, 17.034], [9.599, 2.011, 15.906], [4.16, 8.4, 13.014], [7.584, 0.569, 17.899], [2.638, 10.399, 15.446], [10.12, 7.312, 15.983], [10.06, 8.623, 16.815], [2.885, 1.346, 15.083], [1.322, 10.318, 16.248], [9.594, 2.609, 19.887], [0.84, 9.527, 18.402], [7.486, 2.212, 16.433], [8.705, 6.812, 15.647], [2.474, 9.611, 14.012]]}, "structure_after_r2SCAN": {"cell_angstrom": [10.5, 10.5, 29.0], "elements": "O Si Si O O Si Si O O Si O O O O O O Si Si O O O O O Si O O O O O Si O O Si Si Si O O O O O Si O Si O O Si O Si O O O O O O Si Si Si O Si O Si O O O O O Si Si Si O O O O O O O Hf O O Hf Hf O Hf O Hf O O Hf O O O Hf O O Hf O Hf O O Hf O O O O Hf O O O Hf Hf O O O Hf O Hf O Hf O O O Hf O Hf O Hf O O O Hf O O Hf O O Hf O Hf O O O Hf O O Sc O Sc O O O O Sc O O Sc O P P O O O O Sc Sc O O", "tags": "0111011010010010000011001111000001011000110100110100011000110100110110001221211212112121121222211112112222122112222121112112211212111221221121221111111111111111111111", "positions_angstrom": [[3.617, 1.126, 7.31], [10.542, 2.855, 10.742], [8.203, 1.372, 11.735], [8.094, 0.894, 10.188], [2.63, 7.328, 5.484], [6.881, 5.723, 11.631], [2.802, 1.968, 11.338], [6.095, 4.151, 5.721], [6.918, 6.776, 12.894], [1.507, 3.139, 6.107], [9.418, 0.23, 5.938], [1.95, 8.208, 9.934], [2.141, 4.634, 5.868], [0.182, 6.115, 5.93], [6.096, 2.906, 10.079], [10.441, 2.784, 5.774], [6.279, 2.517, 5.911], [1.749, 6.162, 6.26], [7.219, 9.412, 6.789], [8.988, 1.961, 7.861], [2.529, 0.593, 12.128], [9.313, 2.585, 11.798], [2.459, 2.173, 5.21], [8.832, 9.543, 6.89], [6.211, 4.371, 12.247], [4.74, 8.395, 11.157], [0.029, 6.74, 10.904], [2.44, 6.507, 11.99], [9.32, 8.074, 6.494], [2.61, 7.685, 8.579], [4.846, 8.746, 6.251], [6.202, 2.205, 7.51], [6.778, 5.261, 6.711], [7.993, 10.091, 14.029], [9.443, 6.507, 6.866], [10.568, 1.506, 9.812], [6.739, 1.825, 12.288], [1.699, 2.822, 7.702], [9.465, 6.393, 8.497], [7.808, 2.2, 5.459], [1.397, 7.516, 11.294], [5.881, 6.222, 10.485], [3.26, 8.761, 6.027], [10.297, 4.238, 9.929], [5.09, 1.649, 5.194], [9.194, 1.832, 6.236], [2.978, 1.588, 9.786], [1.779, 10.002, 13.035], [9.324, 9.931, 8.389], [8.294, 5.539, 10.887], [3.969, 6.852, 8.893], [2.619, 8.9, 7.505], [6.53, 4.688, 8.211], [8.649, 0.118, 12.638], [5.753, 2.939, 11.645], [3.077, 2.262, 8.338], [6.088, 8.315, 7.157], [6.265, 6.781, 6.666], [9.646, 5.739, 9.995], [1.501, 2.94, 11.462], [3.602, 1.123, 5.68], [4.169, 2.666, 11.906], [8.343, 5.433, 6.367], [1.749, 6.509, 7.867], [6.646, 9.223, 13.718], [1.333, 6.82, 14.546], [5.746, 3.326, 8.588], [9.249, 0.908, 9.058], [5.122, 7.497, 9.872], [5.972, 8.356, 8.79], [3.092, 10.142, 5.177], [4.138, 3.494, 8.438], [2.793, 2.576, 16.914], [1.04, 6.873, 21.426], [1.088, 8.624, 23.381], [8.009, 8.646, 19.845], [2.454, 8.623, 21.906], [6.665, 8.207, 16.094], [5.41, 9.243, 19.017], [7.703, 1.616, 21.924], [9.394, 6.871, 19.547], [6.292, -0.129, 21.436], [7.287, 4.896, 17.66], [6.66, 5.782, 15.844], [10.295, 3.367, 23.016], [2.806, 8.53, 19.796], [9.147, 8.62, 23.446], [9.917, 3.714, 19.536], [8.312, 6.868, 17.866], [8.814, 3.366, 21.638], [8.887, 3.586, 17.832], [7.703, 5.117, 21.924], [3.89, 8.621, 23.44], [9.149, 5.12, 23.446], [2.454, 1.622, 21.903], [8.993, 8.939, 14.688], [4.151, 7.097, 19.481], [2.224, 3.72, 14.2], [6.86, 3.186, 16.289], [7.706, 8.618, 21.92], [10.494, 8.518, 19.452], [5.729, 6.801, 18.194], [6.333, 1.616, 23.397], [6.287, 3.366, 21.438], [2.453, 5.123, 21.906], [3.569, 6.873, 21.622], [5.677, 4.035, 18.405], [8.817, 6.868, 21.633], [10.293, 6.869, 23.016], [4.828, 6.786, 16.231], [4.382, 6.678, 14.248], [6.289, 6.862, 21.437], [9.148, 1.616, 23.45], [10.295, -0.131, 23.015], [6.334, 5.114, 23.397], [5.355, 0.613, 19.582], [1.037, 3.371, 21.425], [4.999, 2.98, 16.938], [5.386, 1.248, 17.76], [10.798, 5.586, 19.136], [1.09, 1.622, 23.382], [1.677, 1.579, 18.338], [8.224, 5.091, 19.838], [5.036, 3.37, 23.018], [6.332, 8.618, 23.387], [2.313, 4.954, 17.84], [3.08, 7.055, 17.669], [3.571, -0.13, 21.62], [7.454, 1.179, 19.77], [5.036, 6.869, 23.018], [3.126, 5.377, 19.666], [1.05, 8.82, 12.246], [9.42, -0.158, 19.408], [3.567, 3.375, 21.622], [1.089, 5.12, 23.383], [7.057, 8.542, 17.99], [1.042, -0.124, 21.424], [5.037, -0.131, 23.017], [3.171, 1.341, 19.615], [1.248, 3.467, 18.681], [8.82, -0.132, 21.63], [7.721, 7.226, 14.731], [3.89, 1.621, 23.433], [3.89, 5.123, 23.438], [10.433, -0.409, 15.943], [4.39, 8.897, 15.892], [1.831, 2.108, 15.098], [0.845, 5.439, 16.536], [0.625, -0.164, 18.077], [0.927, 0.265, 14.17], [8.046, 0.792, 15.098], [2.689, 5.572, 13.697], [3.947, 4.92, 16.541], [10.563, 1.616, 16.321], [5.052, 8.224, 13.057], [8.472, -0.321, 17.605], [3.37, 9.864, 15.37], [10.855, 6.621, 15.691], [10.795, 7.898, 16.571], [3.699, 0.824, 15.127], [2.143, 9.779, 16.299], [10.264, 1.68, 19.535], [1.585, 8.556, 18.185], [8.399, 1.852, 16.71], [9.451, 6.281, 15.148], [3.066, 9.27, 13.883]]}, "run_times": ["melt and quench of 2 cells with the learned potential PET-MAD, 64 runs (166 atoms): 2,189 to 5,757 s each on 4 vCPUs (AMD EPYC, Intel Xeon).", "r²SCAN relaxation, 128 runs (166 atoms): 149 to 872 s each on 16 vCPUs (AMD EPYC, Intel Xeon).", "HSE06 single point, 4 runs (166 atoms): 520 to 951 s each on 16 vCPUs (AMD EPYC, Intel Xeon)."]}